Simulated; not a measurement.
{"property": "how strain changes a point defect's energies", "host": "fcc Al", "formula": "Al", "defect": "Ti on a site of Al", "symbol": "Ti_Al", "method": "Plane-wave PAW DFT in our DFT code, in a supercell of 108 sites with 8×8×8 k-points, Methfessel–Paxton smearing of 0.2 eV and the defect's own symmetry, at 0 K and without vibrations, dispersion or spin–orbit coupling. It started on that site and was rattled and relaxed, and no other site was searched. PBEsol relaxed the atoms to 0.005 eV/Å without strain, and to 0.01 at each strain of the series. r²SCAN and RPBE each moved the atoms again, without strain. Each method has its own lattice and elastic constants, and its cutoff's middle is 390 eV in PBEsol, 450 eV in r²SCAN and 390 eV in RPBE. Each relaxed cell was searched for lower electronic states of that symmetry. A strained one starts from the unstrained structure and magnetic order, so another form may come lower under strain. Dipoles come from the stress less the perfect supercell's, averaged over the defect's own symmetry.", "known_error": "On about 4×4×4 k-points the main method (PBEsol, or RPBE in Fe, Co and Ni) missed 63 measured volumes of solutes and vacancies in elemental metals by just over 25% of their mean size on average, with every clear sign right, which narrowly fails a mark that was set beforehand. It was worst in iron and for both vacancies that were checked, whose contractions came out about twice the measured ones. No compound was checked. The series' departures from straight lines depend on the k-mesh, and are unsure.", "definitions": "Strain and stress are positive in tension. The conventional cell's a lies along x and its b in the plane of x and y, and tensors are listed as xx, yy, zz, yz, xz and xy. The elastic dipole is minus the formation energy's slope in the strain, with the atoms' chemical potentials fixed. The relaxation volume is that energy's slope in the pressure, where 1 Å³ is 6.24 meV/GPa. It's the crystal's change of volume at a fixed number of sites. An atom's listed neighbours are only its nearest, and may leave out bonds that are over about a tenth longer. Under biaxial strain the crystal is a film on the named plane with a free face, and under uniaxial stress a bar along the named direction with free sides, both by linear elasticity.", "notes": [], "host_crystal": {"space_group": "Fm-3m", "a_b_c_Å": {"PBEsol": [4.015, 4.015, 4.015], "r²SCAN": [3.994, 3.994, 3.994], "RPBE": [4.065, 4.065, 4.065]}, "volume_per_atom_Å3": {"PBEsol": 16.18, "r²SCAN": 15.93, "RPBE": 16.8}, "bulk_modulus_GPa": {"PBEsol": 82, "r²SCAN": 92, "RPBE": 76}, "elastic_constants_in_PBEsol_GPa": {"C11": 118, "C12": 64, "C44": 36}}, "structure_in_PBEsol": {"point_group_within_0.04_Å": "m-3m", "in_words": "One Ti has 12 Al at 2.81 Å, and lies on a site of Al, which in the perfect crystal has 12 neighbours at a mean 2.84 Å.", "nearest_atoms_Å": ["Ti 0.00 0.00 0.00", "Al 1.99 1.99 0.00", "Al 1.99 0.00 1.99", "Al 1.99 0.00 -1.99", "Al -1.99 1.99 0.00", "Al -1.99 -1.99 0.00", "Al 0.00 -1.99 -1.99", "Al -1.99 0.00 1.99", "Al 0.00 1.99 1.99", "Al 0.00 -1.99 1.99", "Al 1.99 -1.99 0.00", "Al -1.99 0.00 -1.99", "Al 0.00 1.99 -1.99"]}, "Bader_charges_and_volumes_in_PBEsol": "Ti +0.72 e and 12.9 Å³", "elastic_dipole_eV": {"PBEsol": [-0.5, -0.5, -0.5, 0.0, 0.0, 0.0], "r²SCAN": [0.4, 0.4, 0.4, 0.0, 0.0, 0.0], "RPBE": [-0.3, -0.3, -0.3, 0.0, 0.0, 0.0]}, "relaxation_volume_Å3": {"PBEsol": -1.1, "r²SCAN": 0.6, "RPBE": -0.6}, "slopes_of_the_formation_energy": {"meV_per_%_of_biaxial_strain": {"(1 1 1)": {"PBEsol": 6, "r²SCAN": -4, "RPBE": 3}}, "meV_per_%_of_strain_under_uniaxial_stress": {"[1 0 0]": {"PBEsol": 2, "r²SCAN": -1, "RPBE": 1}}}, "agreement_of_the_methods": "Each of the defect's volumes and slopes has 3 methods. Of the 1 that aren't close to zero, they differ on the sign of 1 (the volume of the defect), and their range is a median 160% of the largest size. With PBEsol in VASP at 600 eV, on the same lattice, elastic constants and k-points, the relaxation volume of the defect is -1.3 Å³ against -1.1, which differs by 1% of the host's volume per atom. Its dipole's components change by up to 0.1 eV and its principal values by 0.1, of at most 0.5.", "series_in_PBEsol": {"hydrostatic_pressure": {"volume_change_%": [-1.5, 0.0, 1.5], "pressure_GPa": [1.28, 0.0, -1.19], "defect": {"change_in_formation_energy_meV": [-7, 0, 9], "mean_distance_from_Ti_to_its_12_nearest_Al_Å": [2.793, 2.807, 2.821]}}, "biaxial_strain_on_(1 1 1)": {"strain_%": [-2.0, -1.0, 0.0, 1.0, 2.0], "stress_GPa": [-3.16, -1.48, 0.0, 1.28, 2.36], "volume_change_per_unit_strain": 1.12, "defect": {"change_in_formation_energy_meV": [-3, -2, 0, 16, 32], "mean_distance_from_Ti_to_its_12_nearest_Al_Å": [2.789, 2.798, 2.807, 2.815, 2.824]}}, "uniaxial_stress_along_[1 0 0]": {"strain_%": [-1.0, 0.0, 1.0], "stress_GPa": [-0.74, 0.0, 0.73], "volume_change_per_unit_strain": 0.3, "defect": {"change_in_formation_energy_meV": [0, 0, 2], "mean_distance_from_Ti_to_its_12_nearest_Al_Å": [2.804, 2.807, 2.81]}}}, "run_times": ["PBEsol relaxation, in our DFT code (108 atoms): 11 s on 16 vCPUs (AMD EPYC).", "PBEsol relaxation and search for lower states of the perfect supercell, in our DFT code (108 atoms): 41 s on 16 vCPUs (AMD EPYC).", "PBEsol relaxation and search for lower states, in our DFT code (108 atoms): 150 s on 16 vCPUs (AMD EPYC).", "PBEsol relaxations and searches for lower states under strain of the perfect supercell, in our DFT code, 3 runs (108 atoms): 75 to 304 s each on 16 vCPUs (AMD EPYC).", "PBEsol relaxations and searches for lower states under strain, in our DFT code, 3 runs (108 atoms): 190 to 1,338 s each on 16 vCPUs (AMD EPYC).", "r²SCAN relaxation and search for lower states of the perfect supercell, in our DFT code (108 atoms): 57 s on 16 vCPUs (AMD EPYC).", "r²SCAN relaxation and search for lower states, in our DFT code (108 atoms): 274 s on 16 vCPUs (AMD EPYC).", "RPBE relaxation and search for lower states of the perfect supercell, in our DFT code (108 atoms): 39 s on 16 vCPUs (AMD EPYC).", "RPBE relaxation and search for lower states, in our DFT code (108 atoms): 125 s on 16 vCPUs (AMD EPYC)."]}